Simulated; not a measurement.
{"formula": "CuMnTeO6", "space_group": "P4_2nm", "property": "band gap", "method": {"name": "HSE06, without phonons or spin–orbit coupling", "program": "dft", "known_error": "In our tests on 44 magnetic insulators of 3d metals, HSE06 missed the measured gap, mostly an edge of absorption, by 0.7 eV on average, and was usually too wide."}, "notes": ["Those differ slightly, which adds to the error of any difference between the runs, and can by itself fail a check.", "The least direct gap is taken within one spin.", "HSE06's band edges were sought on its k-mesh, at points where the ground state's bands lie at or near their edges, and where its own levels pointed to a narrower gap. So a place that symmetry doesn't fix is usually taken from those bands, and is only rough.", "HSE06 can hold up moments and open a false gap in a compound that is really a metal, as many with one d electron or a mixed valence are.", "HSE06 with spin–orbit coupling isn't set up here for magnets.", "Spin–orbit coupling, which is left out, may change this gap.", "Coordinates of k are in the reciprocal axes of the conventional cell.", "The remaining notes are on the crystal's structure and ground state.", "r²SCAN+U can choose the wrong magnetic order, or give one to a crystal that really has none."], "caution": "The crystal's structure or ground state is in some doubt; see the notes after the results.", "structure": {"cell": {"a": 4.563, "c": 8.983}, "sites": [["Cu", "2a", 0, 0, 0], ["Mn", "2a", 0, 0, 0.3326], ["Te", "2a", 0, 0, 0.6677], ["O", "4c", 0.1889, 0.1889, 0.4995], ["O", "4c", 0.1977, 0.1977, 0.8291], ["O", "4c", 0.1979, 0.1979, 0.1709]], "relaxed_in": "r²SCAN+U (U = 1.7 eV on Mn)", "starting_structure": "a calculated one from the Alexandria database"}, "values": {"band_gap_eV": 0.99, "gap_type": "indirect", "valence_top_at": "near k = (0.44, 0.06, 0.5)", "conduction_bottom_at": "A", "least_direct_gap_eV": 1.31, "least_direct_gap_at": "near k = (0.31, 0.31, 0.5)", "band_gap_with_spin_orbit_eV": null, "sizes_of_the_largest_moments_within_atomic_spheres_μB": {"Mn": 2.81, "Cu": 0.84}}, "ground_state": {"method": "r²SCAN+U", "program": "dft", "energy_above_hull_meV_per_atom": 0, "band_gap_eV": 0.0, "band_gap_with_spin_orbit_eV": 0.0, "magnetic_order": "ferrimagnetic"}, "notes_on_the_results": {"notes": ["Both edges belong to the majority spin.", "The structure was relaxed as a metal's, since r²SCAN+U leaves it no gap.", "The remaining notes are on the crystal's structure and ground state.", "The crystal comes out as a metal with its U, which suits insulators: a U favours moments, and an order of charges or orbitals that would open a gap can be missed."]}, "run_times": {"this_property": ["HSE06 single point with band energies, 2 runs (18 atoms, 72 k-points, spin-polarised): 94 s (bands at 15 k-points) and 1.9 min (bands at 6 k-points) on 16 vCPUs (AMD EPYC).", "PBEsol+U single point, 5 runs (18 atoms, 18 k-points, spin-polarised): 11 to 29 s each on 4 vCPUs (AMD EPYC), summing to 94 s.", "PBEsol+U search for the lowest filling of the orbitals (18 atoms, 18 k-points, spin-polarised, light settings): 60 s on 4 vCPUs (AMD EPYC).", "PBEsol+U single point (18 atoms, 18 k-points, spin-polarised): 35 s on 4 vCPUs (AMD EPYC).", "HSE06 single point with band energies (18 atoms, 72 k-points, bands at 15 k-points, spin-polarised): 8.5 min on 16 vCPUs (AMD EPYC).", "Together these used 3.4 vCPU-hours."]}}